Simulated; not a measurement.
{"material": "amorphous Al₀.₉Hf₀.₁O₁.₁₃N₀.₂₈ on Si", "family": "amorphous insulators on silicon, germanium and other cubic channels", "design": {"channel": "Si", "host": "Al", "guest": "Hf", "share": 0.1, "nitrogen": 0.2}, "what": "one periodic stack of amorphous Al₀.₉Hf₀.₁O₁.₁₃N₀.₂₈ and Si(001), with two interfaces", "formula": "Al51Hf6N19O76Si88", "method": "A stack is periodic, with two abrupt interfaces on Si(001), and has no native oxide, interlayer, hydrogen or fixed charge. The insulator has just enough extra anions to take the electrons of the faces' cut bonds. The insulator was melted and quenched between the faces by the learned potential PET-MAD, with every mass set to 25 u, under restraints that keep the channel whole, its back bonds free of anions, the anions apart and the film unpolarised. Then r²SCAN relaxed it for up to about eight steps at one k-point, with the channel's inner planes held, and lined up the two sides by the potentials at their atoms. The insulator's edges are medians over 6 cells of the glass alone, which PET-MAD quenched and r²SCAN relaxed. They are from PBE0 with 1/ε∞ of exact exchange, in one snapshot of PET-MAD's zero-point and 300 K vibrations. The channel's edges are HSE06's at r²SCAN's lattice, with the valence edge raised as spin–orbit coupling raises r²SCAN's. The code is our DFT code, but for the channel's lattice and spin–orbit shift and the glass's ε∞, which are VASP's.", "check_against_measurements": {"summary": "This method failed its check, against internal photoemission from one group on 12 channels and photoemission from seven groups on silicon. Between channels, a change in the insulator's conduction edge over the channel's valence edge was 0.68 eV off (root mean square), where 0.5 was allowed and predicting no change gives 0.70. A change of insulator was 0.69 eV off for electrons, against 0.64, and 0.87 for holes, against 0.92. Without silica, both were about twice as far off as predicting no change. Against internal photoemission, the conduction edges of insulators other than silica lay 0.5 eV too low on silicon, on average, and 0.5 eV too high on germanium. Barriers for holes were 0.7 eV too high on average, and Al₂O₃'s and HfO₂'s on silicon 0.9 to 2.3 eV too high. Nine of the alloy channels weren't compared, SiGe among them. The channel's gap, which the barrier for electrons subtracts, is unchecked, as are the density, the permittivity and the bonds.", "properties": {}}, "caveats": ["The potential feels no long-range field, and it sets where the ions near the interface end up, and so the interface's dipole. Melting eight pairs again in r²SCAN moved their mean barriers by up to 0.7 eV, and the standard errors leave that out.", "A stack has a gap if r²SCAN gives it over 0.3 eV at its one k-point. The others are averaged in, and the mean is unsound if they are the majority.", "By our own rule, a cell is partly crystallised if its cations' strongest Bragg peak is over half a perfect crystal's. Glassy ones have 0.15 to 0.4 of it, and some lie between.", "The hybrid's gaps of these glasses can miss those of real films by about 2 eV either way. Silica's is 9.9 eV against a measured 8.9 (Afanas'ev and Stesmans, 2000)."], "why_null": "On silicon, melts by this potential put the conduction edges of Al₂O₃, AlN and ZrO₂ 0.9 to 1.7 eV below those from internal photoemission, so such melts' barriers are left null where the cations are mostly Al or mostly Zr.", "against_photoemission": "This very pair wasn't compared. In the check's Al₂O₃ on Si, the insulator's conduction edge over the channel's valence edge is 1.37 eV below the median of 4 series of measurements (whose values span 0.6 eV), and the barrier for holes is 1.87 eV above the median of 6 series of measurements (whose values span 1.0 eV). Nitrogen moves the valence edge, and this design may miss by another amount.", "this_stack": {"electron_barrier_ev": null, "hole_barrier_ev": null, "r2scan_gap_at_one_k_point_ev": 1.118}, "mean_of_all_stacks": {"electron_barrier_ev": null, "hole_barrier_ev": null, "percent_with_a_gap": 100.0}, "partly_crystallised": false, "strongest_bragg_peak_of_the_cations": 0.171, "mean_atom_of_the_channel_faces": {"bonds_to_insulator_anions": 2.0, "bonds_to_insulator_cations": 0.125, "bonds_along_the_face": 0.0, "share_with_under_four_bonds": 0.0}, "largest_force_left_ev_angstrom": 0.046, "quench_ps": 13.8, "structure_from_learned_potential": {"lattice_angstrom": [[10.88, 0.0, 0.0], [0.0, 10.88, 0.0], [0.0, 0.0, 31.264]], "sites_fractional": [["Si", 0.9824, 0.9753, 0.435], ["Si", 0.2713, 0.2738, 0.4348], ["Si", 0.9953, 0.4722, 0.4353], ["Si", 0.2757, 0.7782, 0.4341], ["Si", 0.4795, 0.9853, 0.4331], ["Si", 0.7756, 0.2774, 0.4312], ["Si", 0.4754, 0.4858, 0.4353], ["Si", 0.7782, 0.7613, 0.4488], ["Si", 0.1298, 0.3727, 0.3894], ["Si", 0.3727, 0.1264, 0.391], ["Si", 0.1268, 0.8757, 0.3912], ["Si", 0.3746, 0.6284, 0.3914], ["Si", 0.6242, 0.3822, 0.3922], ["Si", 0.8761, 0.1217, 0.3925], ["Si", 0.6302, 0.8653, 0.3981], ["Si", 0.8784, 0.6231, 0.3979], ["Si", 0.0006, 0.2476, 0.3482], ["Si", 0.2483, 0.0023, 0.3475], ["Si", 0.999, 0.7469, 0.35], ["Si", 0.2504, 0.5034, 0.3475], ["Si", 0.5023, 0.251, 0.3486], ["Si", 0.7468, 0.9958, 0.3504], ["Si", 0.505, 0.7508, 0.3495], ["Si", 0.7528, 0.506, 0.3498], ["Si", 0.125, 0.125, 0.3045], ["Si", 0.375, 0.375, 0.3045], ["Si", 0.125, 0.625, 0.3045], ["Si", 0.375, 0.875, 0.3045], ["Si", 0.625, 0.125, 0.3045], ["Si", 0.875, 0.375, 0.3045], ["Si", 0.625, 0.625, 0.3045], ["Si", 0.875, 0.875, 0.3045], ["Si", 0.0, 0.0, 0.261], ["Si", 0.25, 0.25, 0.261], ["Si", 0.0, 0.5, 0.261], ["Si", 0.25, 0.75, 0.261], ["Si", 0.5, 0.0, 0.261], ["Si", 0.75, 0.25, 0.261], ["Si", 0.5, 0.5, 0.261], ["Si", 0.75, 0.75, 0.261], ["Si", 0.125, 0.375, 0.2175], ["Si", 0.375, 0.125, 0.2175], ["Si", 0.125, 0.875, 0.2175], ["Si", 0.375, 0.625, 0.2175], ["Si", 0.625, 0.375, 0.2175], ["Si", 0.875, 0.125, 0.2175], ["Si", 0.625, 0.875, 0.2175], ["Si", 0.875, 0.625, 0.2175], ["Si", 0.0, 0.25, 0.174], ["Si", 0.25, 0.0, 0.174], ["Si", 0.0, 0.75, 0.174], ["Si", 0.25, 0.5, 0.174], ["Si", 0.5, 0.25, 0.174], ["Si", 0.75, 0.0, 0.174], ["Si", 0.5, 0.75, 0.174], ["Si", 0.75, 0.5, 0.174], ["Si", 0.125, 0.125, 0.1305], ["Si", 0.375, 0.375, 0.1305], ["Si", 0.125, 0.625, 0.1305], ["Si", 0.375, 0.875, 0.1305], ["Si", 0.625, 0.125, 0.1305], ["Si", 0.875, 0.375, 0.1305], ["Si", 0.625, 0.625, 0.1305], ["Si", 0.875, 0.875, 0.1305], ["Si", 0.9987, 0.9983, 0.0824], ["Si", 0.2476, 0.2511, 0.0877], ["Si", 0.9947, 0.5074, 0.0834], ["Si", 0.2496, 0.7509, 0.0855], ["Si", 0.4988, 0.9966, 0.0889], ["Si", 0.7577, 0.2502, 0.0854], ["Si", 0.5082, 0.4987, 0.0881], ["Si", 0.7519, 0.7559, 0.0854], ["Si", 0.1295, 0.3813, 0.043], ["Si", 0.3755, 0.1211, 0.0472], ["Si", 0.1322, 0.8737, 0.0376], ["Si", 0.3831, 0.6241, 0.0465], ["Si", 0.6449, 0.3879, 0.0432], ["Si", 0.8726, 0.1298, 0.0362], ["Si", 0.631, 0.8927, 0.0432], ["Si", 0.8762, 0.6438, 0.0366], ["Si", 0.0325, 0.2367, 0.9985], ["Si", 0.2388, 0.0263, 0.9969], ["Si", 0.9943, 0.7775, 0.9884], ["Si", 0.2942, 0.4685, 0.0036], ["Si", 0.503, 0.2584, 0.0128], ["Si", 0.6924, 0.0639, 0.9947], ["Si", 0.5276, 0.737, 0.0064], ["Si", 0.7383, 0.5345, 0.9901], ["Hf", 0.4504, 0.5971, 0.929], ["Al", 0.0934, 0.3749, 0.9072], ["N", 0.8896, 0.3667, 0.454], ["Al", 0.2224, 0.7799, 0.8501], ["O", 0.041, 0.3159, 0.7177], ["O", 0.3586, 0.7968, 0.814], ["O", 0.6012, 0.7835, 0.8123], ["O", 0.8973, 0.2282, 0.6321], ["O", 0.3769, 0.8835, 0.4493], ["Al", 0.0411, 0.5114, 0.531], ["O", 0.5959, 0.2462, 0.8612], ["Al", 0.4788, 0.5474, 0.5335], ["O", 0.9974, 0.2924, 0.9498], ["N", 0.5514, 0.3776, 0.7071], ["Hf", 0.4873, 0.4908, 0.7574], ["Hf", 0.3298, 0.6465, 0.6868], ["O", 0.3641, 0.7644, 0.6307], ["Al", 0.0317, 0.553, 0.8344], ["O", 0.7593, 0.2997, 0.9157], ["Al", 0.0543, 0.9795, 0.534], ["Al", 0.8181, 0.4427, 0.8855], ["Al", 0.907, 0.2432, 0.748], ["O", 0.4671, 0.4345, 0.8137], ["N", 0.6441, 0.8383, 0.5874], ["N", 0.6009, 0.1822, 0.9782], ["N", 0.9611, 0.3418, 0.87], ["O", 0.8022, 0.8963, 0.6627], ["O", 0.0961, 0.4268, 0.7953], ["O", 0.8729, 0.4974, 0.5337], ["N", 0.3881, 0.3463, 0.9921], ["N", 0.9028, 0.8846, 0.8136], ["Al", 0.7691, 0.047, 0.6769], ["Hf", 0.7261, 0.265, 0.6052], ["O", 0.3786, 0.3744, 0.446], ["O", 0.5178, 0.6306, 0.8731], ["O", 0.0832, 0.1285, 0.5555], ["O", 0.4512, 0.9573, 0.573], ["O", 0.2029, 0.9019, 0.5468], ["Al", 0.0044, 0.2461, 0.5879], ["N", 0.2738, 0.5192, 0.952], ["Al", 0.7584, 0.6129, 0.5437], ["O", 0.0711, 0.5163, 0.4776], ["O", 0.6883, 0.0924, 0.6256], ["O", 0.6558, 0.0132, 0.8107], ["Hf", 0.0367, 0.0163, 0.8287], ["N", 0.0211, 0.6943, 0.943], ["O", 0.716, 0.4622, 0.8406], ["O", 0.7091, 0.9943, 0.9469], ["O", 0.0205, 0.8046, 0.7332], ["N", 0.513, 0.4176, 0.9145], ["Al", 0.0098, 0.2018, 0.6755], ["Al", 0.6285, 0.6956, 0.7191], ["O", 0.9205, 0.8996, 0.9713], ["Al", 0.9939, 0.7443, 0.589], ["O", 0.085, 0.7727, 0.6357], ["O", 0.1443, 0.1773, 0.8469], ["O", 0.4292, 0.1888, 0.9171], ["O", 0.6066, 0.6137, 0.985], ["Al", 0.1923, 0.248, 0.5337], ["Al", 0.81, 0.5695, 0.6472], ["Al", 0.6104, 0.0118, 0.5823], ["Al", 0.6144, 0.8727, 0.9215], ["N", 0.7635, 0.7364, 0.5037], ["Al", 0.2295, 0.8543, 0.6416], ["O", 0.1598, 0.5869, 0.7088], ["N", 0.4897, 0.9139, 0.8853], ["O", 0.3972, 0.415, 0.5472], ["Al", 0.4529, 0.288, 0.5731], ["Al", 0.9717, 0.7524, 0.7872], ["O", 0.1664, 0.9823, 0.7761], ["N", 0.491, 0.7894, 0.9568], ["N", 0.1976, 0.9465, 0.8565], ["Al", 0.6448, 0.2614, 0.7372], ["Al", 0.5469, 0.1341, 0.8266], ["Al", 0.7371, 0.8742, 0.8304], ["Al", 0.3046, 0.021, 0.5696], ["Hf", 0.2825, 0.1125, 0.8868], ["O", 0.2205, 0.7248, 0.4782], ["O", 0.6577, 0.1039, 0.7122], ["O", 0.5281, 0.0623, 0.4745], ["O", 0.7455, 0.4272, 0.6373], ["Al", 0.4875, 0.7755, 0.8525], ["O", 0.8738, 0.8776, 0.4466], ["O", 0.2129, 0.2327, 0.4803], ["Al", 0.8709, 0.68, 0.9119], ["Al", 0.3933, 0.3519, 0.6872], ["O", 0.3078, 0.4183, 0.7309], ["O", 0.2255, 0.2868, 0.9119], ["O", 0.9027, 0.5826, 0.8697], ["Al", 0.5643, 0.4144, 0.8569], ["Al", 0.7717, 0.8634, 0.5415], ["O", 0.845, 0.6691, 0.5974], ["O", 0.4309, 0.9613, 0.7641], ["Al", 0.5828, 0.4663, 0.654], ["O", 0.3541, 0.215, 0.666], ["O", 0.0978, 0.6553, 0.5552], ["Al", 0.1685, 0.6266, 0.9238], ["N", 0.7813, 0.3422, 0.7575], ["Al", 0.0499, 0.2889, 0.8238], ["O", 0.9217, 0.0664, 0.8934], ["Al", 0.8531, 0.9443, 0.9232], ["Al", 0.8986, 0.2233, 0.9065], ["Al", 0.473, 0.7939, 0.5857], ["O", 0.1205, 0.0653, 0.6905], ["O", 0.0879, 0.3651, 0.554], ["O", 0.3853, 0.1017, 0.8328], ["O", 0.661, 0.5779, 0.7577], ["O", 0.791, 0.542, 0.9387], ["Al", 0.778, 0.4922, 0.7857], ["O", 0.1324, 0.129, 0.9866], ["Al", 0.7189, 0.7875, 0.6358], ["Al", 0.0463, 0.6974, 0.6909], ["O", 0.2825, 0.9882, 0.9472], ["Al", 0.6354, 0.1281, 0.5061], ["O", 0.1171, 0.2349, 0.6323], ["O", 0.4097, 0.503, 0.657], ["O", 0.579, 0.1833, 0.5571], ["O", 0.1277, 0.5182, 0.8823], ["Al", 0.2269, 0.1345, 0.654], ["N", 0.29, 0.7264, 0.9011], ["O", 0.9404, 0.8783, 0.5592], ["O", 0.852, 0.265, 0.556], ["O", 0.1037, 0.7003, 0.8207], ["N", 0.6631, 0.6465, 0.6636], ["O", 0.9134, 0.5949, 0.7876], ["O", 0.5185, 0.5481, 0.4796], ["O", 0.2327, 0.8304, 0.6967], ["O", 0.5482, 0.3373, 0.6161], ["Al", 0.8377, 0.3498, 0.5084], ["O", 0.3223, 0.1831, 0.5626], ["O", 0.6167, 0.8525, 0.7338], ["N", 0.767, 0.8196, 0.8943], ["O", 0.9327, 0.5998, 0.6772], ["Al", 0.3674, 0.3392, 0.9335], ["O", 0.546, 0.1836, 0.7729], ["O", 0.3911, 0.6948, 0.5485], ["Al", 0.1429, 0.4352, 0.739], ["Al", 0.5917, 0.253, 0.9201], ["O", 0.7157, 0.013, 0.5347], ["N", 0.4503, 0.6718, 0.7337], ["Al", 0.1293, 0.9333, 0.7252], ["O", 0.2507, 0.0022, 0.6223], ["O", 0.0352, 0.0123, 0.4815], ["Al", 0.4839, 0.8077, 0.7701], ["Al", 0.3685, 0.8641, 0.9239], ["O", 0.6191, 0.5577, 0.5612], ["O", 0.9767, 0.1747, 0.7925], ["Al", 0.5871, 0.0196, 0.755], ["Al", 0.3121, 0.9753, 0.8055], ["O", 0.7188, 0.249, 0.4832], ["Al", 0.236, 0.7392, 0.5317], ["O", 0.8897, 0.1293, 0.7057]]}, "structure_after_r2scan": {"lattice_angstrom": [[10.88, 0.0, 0.0], [0.0, 10.88, 0.0], [0.0, 0.0, 31.264]], "sites_fractional": [["Si", 0.9799, 0.9734, 0.4348], ["Si", 0.2704, 0.2718, 0.4344], ["Si", 0.9934, 0.4708, 0.4354], ["Si", 0.2723, 0.7759, 0.4337], ["Si", 0.4769, 0.9808, 0.4328], ["Si", 0.7728, 0.276, 0.4306], ["Si", 0.474, 0.4837, 0.4344], ["Si", 0.7756, 0.7609, 0.4476], ["Si", 0.1279, 0.3708, 0.3898], ["Si", 0.3719, 0.1242, 0.3913], ["Si", 0.1242, 0.8742, 0.3911], ["Si", 0.3723, 0.6268, 0.3914], ["Si", 0.6228, 0.3805, 0.3917], ["Si", 0.874, 0.1201, 0.3928], ["Si", 0.6279, 0.8628, 0.3978], ["Si", 0.8781, 0.6223, 0.3982], ["Si", 0.999, 0.2464, 0.348], ["Si", 0.2473, 0.0011, 0.3475], ["Si", 0.9975, 0.7459, 0.3495], ["Si", 0.2488, 0.5014, 0.3474], ["Si", 0.5004, 0.2493, 0.3483], ["Si", 0.7455, 0.994, 0.3501], ["Si", 0.5028, 0.7491, 0.3491], ["Si", 0.7524, 0.5049, 0.3495], ["Si", 0.125, 0.125, 0.3045], ["Si", 0.375, 0.375, 0.3045], ["Si", 0.125, 0.625, 0.3045], ["Si", 0.375, 0.875, 0.3045], ["Si", 0.625, 0.125, 0.3045], ["Si", 0.875, 0.375, 0.3045], ["Si", 0.625, 0.625, 0.3045], ["Si", 0.875, 0.875, 0.3045], ["Si", 0.0, 0.0, 0.261], ["Si", 0.25, 0.25, 0.261], ["Si", 0.0, 0.5, 0.261], ["Si", 0.25, 0.75, 0.261], ["Si", 0.5, 0.0, 0.261], ["Si", 0.75, 0.25, 0.261], ["Si", 0.5, 0.5, 0.261], ["Si", 0.75, 0.75, 0.261], ["Si", 0.125, 0.375, 0.2175], ["Si", 0.375, 0.125, 0.2175], ["Si", 0.125, 0.875, 0.2175], ["Si", 0.375, 0.625, 0.2175], ["Si", 0.625, 0.375, 0.2175], ["Si", 0.875, 0.125, 0.2175], ["Si", 0.625, 0.875, 0.2175], ["Si", 0.875, 0.625, 0.2175], ["Si", 0.0, 0.25, 0.174], ["Si", 0.25, 0.0, 0.174], ["Si", 0.0, 0.75, 0.174], ["Si", 0.25, 0.5, 0.174], ["Si", 0.5, 0.25, 0.174], ["Si", 0.75, 0.0, 0.174], ["Si", 0.5, 0.75, 0.174], ["Si", 0.75, 0.5, 0.174], ["Si", 0.125, 0.125, 0.1305], ["Si", 0.375, 0.375, 0.1305], ["Si", 0.125, 0.625, 0.1305], ["Si", 0.375, 0.875, 0.1305], ["Si", 0.625, 0.125, 0.1305], ["Si", 0.875, 0.375, 0.1305], ["Si", 0.625, 0.625, 0.1305], ["Si", 0.875, 0.875, 0.1305], ["Si", 0.9977, 0.9973, 0.0823], ["Si", 0.2471, 0.2498, 0.0878], ["Si", 0.9941, 0.5063, 0.0839], ["Si", 0.249, 0.7503, 0.0859], ["Si", 0.4977, 0.9961, 0.089], ["Si", 0.7566, 0.2501, 0.0857], ["Si", 0.5071, 0.4997, 0.0882], ["Si", 0.7514, 0.755, 0.0856], ["Si", 0.1253, 0.3782, 0.0432], ["Si", 0.3727, 0.1179, 0.0471], ["Si", 0.1292, 0.8694, 0.0376], ["Si", 0.3782, 0.6208, 0.0461], ["Si", 0.6406, 0.385, 0.0439], ["Si", 0.8684, 0.1261, 0.036], ["Si", 0.6283, 0.8892, 0.0431], ["Si", 0.874, 0.64, 0.0369], ["Si", 0.0291, 0.2316, 0.999], ["Si", 0.2349, 0.0222, 0.9976], ["Si", 0.9901, 0.7714, 0.9887], ["Si", 0.2896, 0.4617, 0.0036], ["Si", 0.5001, 0.2547, 0.0133], ["Si", 0.6883, 0.0598, 0.9947], ["Si", 0.5235, 0.7332, 0.0071], ["Si", 0.7327, 0.5304, 0.9916], ["Hf", 0.444, 0.5891, 0.9307], ["Al", 0.0887, 0.3677, 0.9074], ["N", 0.8845, 0.3672, 0.4536], ["Al", 0.2159, 0.7702, 0.8507], ["O", 0.0337, 0.3065, 0.7172], ["O", 0.3528, 0.7855, 0.8148], ["O", 0.5947, 0.7746, 0.8133], ["O", 0.8903, 0.2182, 0.631], ["O", 0.3736, 0.8804, 0.4497], ["Al", 0.0359, 0.5068, 0.5314], ["O", 0.5865, 0.2391, 0.8613], ["Al", 0.4724, 0.5433, 0.5326], ["O", 0.9932, 0.2855, 0.9497], ["N", 0.5456, 0.3681, 0.7069], ["Hf", 0.4801, 0.4811, 0.7572], ["Hf", 0.3248, 0.6416, 0.6866], ["O", 0.3608, 0.759, 0.6303], ["Al", 0.0243, 0.5436, 0.8348], ["O", 0.7535, 0.2922, 0.9151], ["Al", 0.0498, 0.9741, 0.5335], ["Al", 0.812, 0.4343, 0.8858], ["Al", 0.9, 0.2339, 0.7478], ["O", 0.4616, 0.4301, 0.8139], ["N", 0.6385, 0.8312, 0.586], ["N", 0.5964, 0.1773, 0.9783], ["N", 0.9558, 0.334, 0.8699], ["O", 0.794, 0.8849, 0.662], ["O", 0.0887, 0.4173, 0.7951], ["O", 0.8677, 0.4928, 0.5341], ["N", 0.3853, 0.3423, 0.9922], ["N", 0.8957, 0.8754, 0.8138], ["Al", 0.7608, 0.0352, 0.6767], ["Hf", 0.7195, 0.2566, 0.6046], ["O", 0.3774, 0.3728, 0.446], ["O", 0.5123, 0.6241, 0.8751], ["O", 0.0783, 0.1233, 0.5551], ["O", 0.446, 0.9528, 0.573], ["O", 0.1978, 0.8965, 0.5471], ["Al", 0.9984, 0.2391, 0.5875], ["N", 0.2664, 0.508, 0.9515], ["Al", 0.7504, 0.6068, 0.5419], ["O", 0.0682, 0.512, 0.4784], ["O", 0.6805, 0.0841, 0.6257], ["O", 0.6486, 0.0044, 0.8114], ["Hf", 0.0306, 0.007, 0.829], ["N", 0.0153, 0.6873, 0.943], ["O", 0.7095, 0.4533, 0.8408], ["O", 0.7034, 0.9907, 0.9465], ["O", 0.0154, 0.7933, 0.7332], ["N", 0.5067, 0.4101, 0.9148], ["Al", 0.0013, 0.1921, 0.6749], ["Al", 0.6224, 0.6866, 0.7191], ["O", 0.9148, 0.8924, 0.9714], ["Al", 0.9869, 0.7399, 0.589], ["O", 0.0793, 0.7653, 0.6357], ["O", 0.1369, 0.1666, 0.8472], ["O", 0.4228, 0.1821, 0.9176], ["O", 0.6016, 0.6096, 0.9852], ["Al", 0.1869, 0.244, 0.5333], ["Al", 0.8038, 0.5595, 0.6478], ["Al", 0.6056, 0.0044, 0.5817], ["Al", 0.6068, 0.8685, 0.9222], ["N", 0.7581, 0.7309, 0.5025], ["Al", 0.2245, 0.8469, 0.641], ["O", 0.1563, 0.5771, 0.7082], ["N", 0.4813, 0.9073, 0.8857], ["O", 0.3913, 0.4112, 0.5466], ["Al", 0.4474, 0.2837, 0.5719], ["Al", 0.9647, 0.7425, 0.7877], ["O", 0.1604, 0.9723, 0.7758], ["N", 0.4857, 0.7843, 0.9574], ["N", 0.1919, 0.937, 0.8562], ["Al", 0.6372, 0.2503, 0.7369], ["Al", 0.5396, 0.1258, 0.8269], ["Al", 0.7304, 0.8657, 0.8314], ["Al", 0.2995, 0.0163, 0.5696], ["Hf", 0.2781, 0.1047, 0.8874], ["O", 0.2143, 0.7228, 0.4777], ["O", 0.6506, 0.0919, 0.7125], ["O", 0.526, 0.055, 0.4747], ["O", 0.7394, 0.4176, 0.6375], ["Al", 0.4813, 0.7675, 0.8537], ["O", 0.8684, 0.8807, 0.4491], ["O", 0.2119, 0.2308, 0.4802], ["Al", 0.8638, 0.6716, 0.9128], ["Al", 0.3865, 0.3434, 0.6876], ["O", 0.3011, 0.4064, 0.732], ["O", 0.2203, 0.2788, 0.9112], ["O", 0.8958, 0.574, 0.8705], ["Al", 0.5571, 0.4083, 0.8576], ["Al", 0.7665, 0.8585, 0.5399], ["O", 0.8375, 0.666, 0.5985], ["O", 0.424, 0.9507, 0.7647], ["Al", 0.5762, 0.4577, 0.654], ["O", 0.3454, 0.2067, 0.6669], ["O", 0.0912, 0.6513, 0.5553], ["Al", 0.1619, 0.6181, 0.9241], ["N", 0.7728, 0.3318, 0.7579], ["Al", 0.0437, 0.2787, 0.8238], ["O", 0.9158, 0.0585, 0.8934], ["Al", 0.8467, 0.937, 0.9236], ["Al", 0.8932, 0.2158, 0.9068], ["Al", 0.4685, 0.7881, 0.5845], ["O", 0.1119, 0.0546, 0.6902], ["O", 0.0822, 0.3601, 0.5547], ["O", 0.3779, 0.0937, 0.8326], ["O", 0.6546, 0.568, 0.7574], ["O", 0.7845, 0.5343, 0.94], ["Al", 0.7704, 0.482, 0.786], ["O", 0.1303, 0.1259, 0.9865], ["Al", 0.7154, 0.7752, 0.6334], ["Al", 0.0413, 0.687, 0.6907], ["O", 0.2773, 0.9816, 0.9477], ["Al", 0.6326, 0.1236, 0.5056], ["O", 0.1096, 0.2251, 0.6323], ["O", 0.403, 0.4955, 0.658], ["O", 0.5753, 0.1806, 0.5563], ["O", 0.1217, 0.5105, 0.882], ["Al", 0.2193, 0.1256, 0.6544], ["N", 0.2836, 0.7184, 0.9019], ["O", 0.9354, 0.8732, 0.5587], ["O", 0.8464, 0.2604, 0.5556], ["O", 0.097, 0.6908, 0.8208], ["N", 0.6564, 0.6365, 0.6635], ["O", 0.9055, 0.5851, 0.7882], ["O", 0.5157, 0.5455, 0.4791], ["O", 0.2271, 0.8217, 0.6963], ["O", 0.5414, 0.3308, 0.6157], ["Al", 0.8341, 0.3455, 0.5079], ["O", 0.3163, 0.1784, 0.5627], ["O", 0.6102, 0.8426, 0.7347], ["N", 0.7594, 0.812, 0.895], ["O", 0.9296, 0.5879, 0.6764], ["Al", 0.3603, 0.3328, 0.9339], ["O", 0.5388, 0.1737, 0.773], ["O", 0.3842, 0.69, 0.5478], ["Al", 0.136, 0.4246, 0.7389], ["Al", 0.5852, 0.2461, 0.9206], ["O", 0.7121, 0.0092, 0.5349], ["N", 0.4438, 0.6626, 0.7338], ["Al", 0.1221, 0.9232, 0.7252], ["O", 0.2458, 0.9951, 0.6222], ["O", 0.0376, 0.0083, 0.481], ["Al", 0.4775, 0.7974, 0.7711], ["Al", 0.362, 0.8559, 0.9248], ["O", 0.612, 0.5543, 0.5609], ["O", 0.9703, 0.1651, 0.7921], ["Al", 0.58, 0.0098, 0.7556], ["Al", 0.3048, 0.9658, 0.806], ["O", 0.7158, 0.2446, 0.4825], ["Al", 0.2292, 0.7345, 0.5311], ["O", 0.8807, 0.1212, 0.7048]]}, "definitions": "The barrier for holes is the channel's valence edge less the insulator's, and that for electrons is the insulator's conduction edge less the channel's. By our own rule, the glass's valence edge passes over one filled level for every 20 anions, which in oxides usually puts it 0.2 to 0.7 eV under the highest, and with nitrogen can put it further. Its conduction edge passes over up to as many empty levels that are spread over fewer than ten atoms.", "run_times": ["r²SCAN and HSE06 on the channel's crystal in our DFT code (8 atoms): 26 s on 16 vCPUs (Intel Xeon).", "melt, quench and vibrations of the glass with PET-MAD, 6 runs (123 atoms): 1,410 to 1,506 s each on 4 vCPUs (Intel Xeon).", "r²SCAN relaxation of the glass in our DFT code, 6 runs (123 atoms): 145 to 904 s each on 16 vCPUs (AMD EPYC, Intel Xeon).", "levels of the glass in our DFT code, once with HSE06 and twice with dielectric-dependent PBE0, 6 runs (123 atoms): 229 to 490 s each on 16 vCPUs (AMD EPYC, Intel Xeon).", "melt and quench of the insulator on the channel with PET-MAD, 10 runs (240 atoms): 1,121 to 1,527 s each on 16 vCPUs (AMD EPYC).", "r²SCAN relaxation of the stack in our DFT code, 10 runs (240 atoms): 83 to 247 s each on 16 vCPUs (AMD EPYC, Intel Xeon)."]}